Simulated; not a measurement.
{"formula": "MoSe6ICl6", "space_group": "P-1", "property": "refractive index and optical absorption", "method": {"name": "r²SCAN+U+rVV10 by independent particles, moved to HSE06's gap, without excitons, local fields, phonons or spin–orbit coupling", "program": "dft", "known_error": "We have no test on magnets, and in our tests on 54 other crystals with direct gaps over 1.2 eV, it missed the refractive index measured below the gap by 3% on average."}, "notes": ["Spin–orbit coupling, which is left out, may change the gap and this spectrum.", "The onsets share the error of HSE06's gap. In our one test on a magnet of a 4d or 5d metal HSE06's gap was about 2 eV wider than the measured one, and in 44 magnetic insulators of 3d metals it missed by 0.7 eV on average.", "Coordinates of k are in the reciprocal axes of the conventional cell.", "The remaining notes are on the crystal's structure and ground state.", "r²SCAN+U+rVV10 can choose the wrong magnetic order, or give one to a crystal that really has none."], "caution": "Some of these results are doubtful; see the notes after them.", "structure": {"cell": {"a": 6.631, "b": 7.371, "c": 7.972, "alpha": 92.79, "beta": 98.57, "gamma": 94.92}, "sites": [["Mo", "1a", 0, 0, 0], ["Se", "2i", 0.3511, 0.7242, 0.6246], ["Se", "2i", 0.4323, 0.4798, 0.2252], ["Se", "2i", 0.4817, 0.2456, 0.6216], ["I", "1g", 0, 0.5, 0.5], ["Cl", "2i", 0.0934, 0.0164, 0.2963], ["Cl", "2i", 0.1297, 0.7161, 0.981], ["Cl", "2i", 0.3216, 0.1441, 0.9682]], "relaxed_in": "r²SCAN+U+rVV10 (U = 2.7 eV on Mo)", "starting_structure": "a guess, made by putting other elements into another crystal's structure, and relaxing or resizing it with learned potentials"}, "values": {"refractive_index_at_long_wavelengths": 2.88, "electronic_permittivity": 8.29, "refractive_index_at_589_nm": 3.05, "refractive_index_at_589_nm_by_polarisation": {"at 25° from c": 2.5, "at 25° from b": 2.74, "at 12° from a": 3.75}, "birefringence_at_long_wavelengths": 0.279, "birefringence_at_589_nm": 1.254, "abbe_number": null, "onset_of_direct_absorption_at_1_per_μm_eV": 0.91, "onset_above_band_gap_eV": 0.02, "onset_of_direct_absorption_at_10_per_μm_eV": 1.21, "direct_absorption_at_589_nm_per_μm": 7.6, "efficiency_of_an_ideal_solar_cell_0.5_μm_thick_by_direct_absorption_percent": 28.9}, "ground_state": {"method": "r²SCAN+U+rVV10", "program": "dft", "energy_above_hull_meV_per_atom": 47, "magnetic_order": "ferromagnetic", "kind_of_order_is_decided_in_this_method": false}, "notes_on_the_results": {"notes": ["Every transition is moved up by 0.49 eV, which makes the least direct gap 0.91 eV, as in HSE06. That is also its band gap, to within 0.02 eV.", "The transition across r²SCAN+U+rVV10's least direct gap, at a point near k = (0.06, 0.43, 0.42), is weak: its Kane energy 2|p|²/m is 0.08 eV, as a mean over polarisations. The first transition at that point whose mean Kane energy is 1 eV or more lies 1.37 eV higher.", "The polarisations' onsets lie close together: their spread, from where one reaches 1 per μm to where all do, is 0.04 eV.", "Up to 8 eV, the mean ε₂, smoothed by 0.1 eV, has peaks of 4.2 at 1.1 eV, 4.2 at 2.3 eV, 7.7 at 4.0 eV and 5.4 at 5.8 eV.", "Light of 589 nm lies above the direct gap, so the index there is the real part of a complex one, which we haven't tested and which can change fast with the wavelength. The mean index doesn't rise from 656 nm to 486, where it is 2.77 and 2.73, so it has no Abbe number.", "Sunlight (AM1.5G) offers 52.1 mA/cm² above the band gap of 0.89 eV, of which a film 500 nm thick on a mirror, with no reflection at its front, absorbs 51.9. With only the radiative loss of a perfect absorber with that gap, a film's efficiency would be 28.9%. That is as uncertain as the absorption near the edge.", "The shift exceeds the gap that it corrects, so the strength of the absorption near the edge is uncertain. Where that absorption is strong, the index is uncertain too, even at long wavelengths. In a magnet one shift for all transitions is crude, and those within an ion's own shell, which colour many such crystals, are missing. Local fields would lower the index and the absorption most for light polarised perpendicular to its chains. If p, d or f levels of I form a band edge, spin–orbit coupling mixes them, which can brighten a weak or forbidden transition, though not one that parity forbids.", "The remaining notes are on the crystal's structure and ground state.", "The magnetic order is undecided, since the lowest states are too close to rank with confidence.", "The gap depends on the order: in r²SCAN+U+rVV10 and on the same k-points, another state, with opposed spins and no net moment, has a gap that is 0.07 eV wider.", "The gap in r²SCAN+U+rVV10 may be too narrow, but a U on Mo or W can also open a gap in a crystal that is really a metal."]}, "run_times": {"this_property": ["HSE06 single point with band energies, 2 runs (14 atoms, 24 k-points, bands at 7 k-points, spin-polarised): 83 s to 2.4 min each on 16 vCPUs (Intel Xeon).", "PBEsol+U single point, 6 runs (14 atoms, 8 k-points, spin-polarised): 10 to 22 s each on 4 vCPUs (Intel Xeon), summing to 99 s.", "PBEsol+U search for the lowest filling of the orbitals (14 atoms, 8 k-points, spin-polarised, light settings): 3.6 min on 4 vCPUs (Intel Xeon).", "r²SCAN+U+rVV10 single point with independent-particle optics (14 atoms, 120 k-points, 60-point k-mesh for the optics, 159 bands, k·p interpolation between the k-points, spin-polarised): 1.8 min on 16 vCPUs (Intel Xeon).", "r²SCAN+U+rVV10 single point with independent-particle optics (14 atoms, 120 k-points, 1 k-point for the optics, 24 empty bands, spin-polarised): 1.9 min on 16 vCPUs (Intel Xeon).", "Together these used 2.3 vCPU-hours."]}}